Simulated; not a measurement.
{"formula": "Ag7Ga3", "space_group": "C2/m", "property": "orbital make-up of the electronic states", "method": {"name": "r²SCAN, with Löwdin's projections of the states", "program": "our DFT code", "known_error": "In our tests on 61 crystals, our DFT code and VASP agreed within 0.05 eV on a centre and 1 point on a share nine times in ten, but another choice of orbitals often changes a share by 10 to 60% of itself, and typically moves a centre by 0.1 eV, or by 0.3 for an early metal's d and 0.7 for a metal's p."}, "notes": ["Our DFT code projects the states on free atoms' orbitals, made orthogonal by Löwdin's method, and our own script averages over energy, so counts and shares are approximate.", "A shell's centre is the mean energy of the middle 80% of its filled states, over all its element's atoms, and its marks are the means around their 10% and 90% points. Its count includes its share of the bonds, so a formally empty shell has one too.", "Energies are from the Fermi level, and states are counted down to −12 eV, or −17 for Ga 4s and Ga 4p. A shell may have gaps between its marks, so its centre is a mean and needn't be a level. Weight in a distant band can pull a mark far out, and the centre too.", "Densities of states are of both spins, and are converged to about 5%, except beside narrow peaks and in dips. Those at the Fermi level are averaged over about 0.1 eV, so beside a steep edge they take in its tail.", "The rest of the states lies in shells that aren't named, such as most elements' outer s, or in no orbital, as between the atoms. Most metals' empty p shells aren't projected on, so their neighbours' counts and shares take in part of that weight."], "values": {"filled_shells": {"Ag 4d": {"electrons_per_atom": 9.8, "centre_eV": -5.2, "lower_mark_eV": -6.4, "upper_mark_eV": -3.9}, "Ga 4s": {"electrons_per_atom": 1.4, "centre_eV": -6.38, "lower_mark_eV": -9.2, "upper_mark_eV": -1.3}, "Ga 4p": {"electrons_per_atom": 2.5, "centre_eV": -3.5, "lower_mark_eV": -7.0, "upper_mark_eV": -0.5}}, "states_at_the_fermi_level_per_eV_per_atom": 0.31, "mean_states_per_eV_per_atom_in_ranges_from_the_fermi_level": {"−1.5 to 0 eV": 0.3, "−0.3 to 0 eV": 0.28, "0 to 0.3 eV": 0.3, "0 to 1.5 eV": 0.28}, "shares_at_the_fermi_level_percent": {"Ga 4p": 50, "Ag 4d": 14, "Ga 4s": 13, "the rest": 23}, "states_at_the_fermi_level_per_eV_per_atom_of_its_element": {"Ag 4d": 0.06, "Ga 4s": 0.14, "Ga 4p": 0.51}}, "structure": {"cell": {"a": 14.629, "b": 4.119, "c": 5.74, "beta": 102.33}, "sites": [["Ag", "2a", 0, 0, 0], ["Ag", "4i", 0.2029, 0, 0.6094], ["Ag", "4i", 0.3931, 0, 0.1823], ["Ag", "4i", 0.4061, 0, 0.6882], ["Ga", "2c", 0, 0, 0.5], ["Ga", "4i", 0.1984, 0, 0.1116]], "relaxed_in": "r²SCAN", "starting_structure": "a calculated one from the Alexandria database"}, "ground_state": {"method": "r²SCAN", "program": "our DFT code", "energy_above_hull_meV_per_atom": 40, "magnetic_order": "none"}, "notes_on_the_results": {"notes": ["Within 1.5 eV of the Fermi level the density of states, per eV and atom and averaged over about 0.1 eV, is highest (0.32) at the lower end of that range. Within 1.5 eV of the Fermi level it is lowest (0.26) at the upper end of that range."]}, "run_times": {"this_property": ["Our DFT code, r²SCAN single point with density of states (10 atoms, 567 k-points, 3,468-point k-mesh for the density of states): 73 s on 16 vCPUs (AMD EPYC)."]}}